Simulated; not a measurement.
{"formula": "YTe", "space_group": "P-6m2", "property": "Bader charges", "method": {"name": "r²SCAN+rVV10, with Bader's analysis of the density", "program": "our DFT code", "known_error": "In our tests on over 100 crystals, our DFT code's and VASP's mean charges of an element differed by 0.01 e in the median, and by about 0.3 e at most, in perchlorates, where our DFT code's match a calculation with all the electrons."}, "notes": ["A Bader charge is not an oxidation state: in a salt it's usually smaller, and in an alloy it also counts how the atoms share the space.", "Our own script averages the atoms' charges, and gives any maximum of the density on a bond between two like atoms of a non-metal or metalloid to those atoms.", "Electrons between the atoms, as in an electride, count as an atom's unless the density has a maximum there.", "The values leave out spin–orbit coupling.", "The remaining notes are on the crystal's structure and ground state.", "r²SCAN+rVV10 can give a metal moments that are too large, or that the real one lacks, and can choose the wrong order."], "caution": "The crystal's structure or ground state is in some doubt; see the notes after the results.", "structure": {"cell": {"a": 4.088, "c": 4.048}, "sites": [["Y", "1a", 0, 0, 0], ["Te", "1d", "1/3", "2/3", 0.5]], "relaxed_in": "r²SCAN+rVV10", "starting_structure": "a calculated one from the Alexandria database"}, "values": {"mean_charges_e": {"Y": 1.5, "Te": -1.5}, "mean_basin_volumes_Å3": {"Y": 19.4, "Te": 39.1}}, "ground_state": {"method": "r²SCAN+rVV10", "program": "our DFT code", "energy_above_hull_meV_per_atom": 9, "magnetic_order": "ferromagnetic"}, "notes_on_the_results": {"notes": ["The remaining notes are on the crystal's structure and ground state.", "The crystal lies 9 meV per atom above another structure of this formula, one built by analogy with a form of ScTe, in space group P6_3/mmc."]}, "run_times": {"this_property": ["Our DFT code, r²SCAN+rVV10 single point with Bader charges (2 atoms, 16×16×16 k-mesh, spin-polarised): 70 s on 4 vCPUs (Intel Xeon)."]}}